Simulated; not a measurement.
{"formula": "Y8SnSb3Te4", "space_group": "R-3m", "property": "relaxed structure and formation energy", "method": {"name": "r²SCAN+rVV10", "program": "dft"}, "notes": ["A learned potential took the relaxation's first steps, and DFT finished it. No distortion of lower symmetry was looked for, except any that an order of spins or orbitals brings, so the crystal may be unstable against one.", "The values with spin–orbit coupling rest on a further run, with no atom moved. All the others leave it out.", "The hull is built from a list of measured and predicted phases of these elements, in the same method. Most of those were relaxed by a learned potential and then loosely by DFT, which in a few left the potential's cell as it was.", "In our tests the cohesive energies of 22 transition metals missed by 0.4 eV per atom on average, and a compound carries its elements' errors in proportion.", "The states at the Fermi level are averaged over about 0.1 eV.", "A label such as Y1 counts that element's sites, in the structure's order.", "Our list of phases has no other structure of this formula, so none was compared."], "values": {"formation_energy_eV_per_atom": -1.48, "energy_above_hull_meV_per_atom": 2, "cohesive_energy_eV_per_atom": 5.02, "band_gap_eV": 0.0, "states_at_fermi_level_per_eV_per_atom": 0.35, "unenhanced_sommerfeld_coefficient_mJ_per_K2_per_mol_of_atoms": 0.82, "density_g_per_cm3": 6.02, "volume_Å3_per_atom": 29.41, "magnetic_order": "none", "formation_energy_with_spin_orbit_eV_per_atom": -1.476, "band_gap_with_spin_orbit_eV": 0.0, "states_at_fermi_level_with_spin_orbit_per_eV_per_atom": 0.35, "dimensions_of_bonding": 3, "is_polar": false, "nearest_neighbours_Å": {"Y–Sn": 3.02, "Y–Sb": 3.04, "Y–Te": 3.13}, "neighbours": {"Y1": "3 Sb at 3.04 Å and 3 Te at 3.14 Å", "Y2": "1 Sn at 3.02 Å, 2 Sb at 3.05 Å and 3 Te (2 at 3.13 and 1 at 3.16 Å)", "Sn": "6 Y at 3.02 Å [octahedron]", "Sb": "6 Y (2 at 3.04 and 4 at 3.05 Å) [octahedron]", "Te1": "6 Y at 3.16 Å [TeY₆ octahedron]", "Te2": "6 Y (4 at 3.13 and 2 at 3.14 Å) [TeY₆ octahedron]"}, "lowest_mixture_of_other_formulas": [{"formula": "Y3Sb2Te", "space_group": "Immm", "share_of_atoms": 0.375, "formation_energy_eV_per_atom": -1.506, "structure_is_from": "OQMD"}, {"formula": "Y3SnTe2", "space_group": "C2/c", "share_of_atoms": 0.375, "formation_energy_eV_per_atom": -1.426, "structure_is_from": "Alexandria"}, {"formula": "Y2SbTe", "space_group": "R-3m", "share_of_atoms": 0.25, "formation_energy_eV_per_atom": -1.527, "structure_is_by_analogy": true}], "energy_above_that_mixture_meV_per_atom": 2}, "structure": {"cell": {"a": 8.729, "c": 21.397}, "sites": [["Y", "6c", 0, 0, 0.2539], ["Y", "18h", 0.165, 0.835, 0.0791], ["Sn", "3a", 0, 0, 0], ["Sb", "9e", 0.5, 0, 0], ["Te", "3b", 0, 0, 0.5], ["Te", "9d", 0.5, 0, 0.5]], "relaxed_in": "r²SCAN+rVV10", "before_relaxation": {"source": "a calculated one from the Alexandria database", "space_group": "R-3m", "cell": {"a": 8.778, "c": 21.524}, "sites": [["Y", "6c", 0, 0, 0.2539], ["Y", "18h", 0.1652, 0.8348, 0.0791], ["Sn", "3a", 0, 0, 0], ["Sb", "9e", 0.5, 0, 0], ["Te", "3b", 0, 0, 0.5], ["Te", "9d", 0.5, 0, 0.5]]}}, "notes_on_the_results": {"notes": ["Through its 3 Te, each Y shares edges with 3 Y, and corners with 9 Y (Y–Te–Y 87 to 180°). That count leaves out Sn and Sb.", "The formation energy is relative to hcp Y (ferromagnetic in r²SCAN+rVV10, unlike the real metal; the moments lower that metal by about 40 meV per Y atom), grey Sn, rhombohedral Sb and trigonal Te.", "No lower state came from starting with parallel spins."], "on_the_method": {"known_error": "On compounds with a large volume per atom in our tests, it missed measured formation enthalpies by 0.06 eV per atom and volumes by 1.7% on average. Its competing phases and elements may have used any of our builds. Put on one zero, their energies agreed within 0.13 meV per atom in nine of ten, but about one magnetic run in fifty ended in another state."}}, "run_times": {"relaxation_and_ground_state": ["The learned potential PET-MAD, first guess at the structure, which DFT may not use (16 atoms): 11 s on 4 vCPUs (AMD EPYC).", "r²SCAN+rVV10 single point, 2 runs (16 atoms): 16 s (4×4×4 k-mesh, light settings) and 25 s (3×3×3 k-mesh, spin-polarised) on 4 vCPUs (Intel Xeon).", "r²SCAN+rVV10 single point, 3 runs (16 atoms): from 8 s (4×4×4 k-mesh, spin-polarised, light settings) to 25 s (8×8×8 k-mesh) on 16 vCPUs (Intel Xeon), summing to 44 s.", "r²SCAN+rVV10 relaxation (16 atoms, 108 k-points, 4 steps): 15 s on 16 vCPUs (Intel Xeon).", "r²SCAN+rVV10 single point with band energies (16 atoms, 98 k-points, bands at 60 k-points): 20 s on 16 vCPUs (Intel Xeon).", "r²SCAN+rVV10 single point with density of states (16 atoms, 50 k-points, 400-point k-mesh for the density of states): 14 s on 16 vCPUs (Intel Xeon).", "r²SCAN+rVV10+SOC single point with density of states (16 atoms, 50 k-points, 400-point k-mesh for the density of states): 75 s on 16 vCPUs (Intel Xeon).", "Together these used 48 vCPU-minutes."]}}